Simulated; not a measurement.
{"subject": "A step of wet etching: the In–P bond of In(OH)₂(H₂O)–PH₂, attacked in water by Br₂, as an oxidant, with 3 further water molecules", "context": "The cluster is a free molecule that stands for one site of InP, with no lattice to hold it. A metal starts with at most four neighbours here, fewer than it has in many solids, and so may react far more easily than its film. Its levels include its uptake of water, which is taken to be fast, so they aren't like for like with a nonmetal's. It can take up only the case's own few waters, which it shares with any second metal, so it may still have too few. The etchant is met in bromine water, and HBr with an oxidant. Clusters and etchants are crossed systematically, so this needn't be a workable etch, and one step's rate isn't a film's etch rate.", "cluster_smiles": "[OH][In:1]([OH])(<-[OH2])[PH2:2]", "etchant_smiles": "[Br:3][Br:4]", "numbered_atoms": "1 is the centre, 2 leaves it, and 3 or an atom like it attacks, and parts from 4. Protons on N, O, S and halogens are free to move, so the names are of the starting forms.", "total_charge": 0, "method": {"search": "A learned potential (OrbMol-v2), with a correction for the solvent that we fitted to DFT, searched at random for the complexes, intermediates and saddles, with protons passing directly or by way of the other molecules. It kept only paths on which the named etchant breaks the named bond, though a water may bind the centre too, and which leave the cluster's other bonds whole. So an attack by another of the molecules, on another bond or on a capping group may be faster. Most of that search ran on a quicker network that we taught to copy the potential, which then refined the lowest. A second search tried more of the waters on each metal, and other ways of sharing them and their protons, at the minima and saddles of the likelier paths, and a third did so again at those that then seemed to decide the barrier. DFT converged those that seemed clearly lower, and ωB97M-V chose among them. B3LYP-D4 binds each of a metal's ligands about 10 kJ/mol more weakly than ωB97M-V. That, and its liking for H₃O⁺, were then allowed for in choosing those forms, the paths and the side wells. All structures are closed shells, so no path by way of radicals, or of the solid's own electrons and holes, was searched.", "structures_and_vibrations": "B3LYP-D4 in PySCF, in a C-PCM continuum of water with SMD's radii (but at least 2 Å for metals), then converged the lowest candidates, followed each saddle downhill to both its ends by relaxations in short steps, and gave the vibrations, by differences of its forces. Its basis is def2-SVP on H to F, and def2-TZVP on heavier atoms without the main groups' f functions, with diffuse functions on N, chalcogens and halogens. Every structure, vibration and energy here is from DFT or beyond. ", "energies": "Final energies are single points by PySCF, in the def2-TZVPD basis with density fitting, in SMD's continuum of water at 25 °C, with SMD18's radii for Br and I and at least 2 Å for each metal. Elements past Kr have def2's scalar-relativistic core potentials, and there is no other relativity, no spin–orbit coupling and no counterpoise correction. The second continuum is C-PCM, with 1.2 times the van der Waals radii (1.32 Å for H, and at least 2.4 Å for metals) and no surface tensions. The values in a vacuum are on the same structures. There most ions with two or more negative charges don't bind their last electrons, which only the basis holds in. CCSD(T) is a composite estimate of its basis limit in a vacuum, with ωB97M-V's solvation energy added: Hartree–Fock in quadruple zeta, MP2's correlation extrapolated from triple and quadruple zeta (both by PySCF), and Psi4's DLPNO-CCSD(T) less its local MP2 in triple zeta, with its normal cut-offs, but for a tight one on pairs and looser ones on triples. The bases are jun-cc-pV(n+d)Z for H, B to F and Al to Cl, cc-pwCVnZ for the d block, and aug-cc-pwCVnZ less its highest diffuse shell for the heavier p block, with core potentials from Cu on. The d block's outer cores and the heavier p block's d shells are correlated, and other cores are frozen. On 14 small reactions of ours, the local approximation was 0.014 eV (0.6% of their mean size) from canonical CCSD(T) on average, and at most 0.04 eV (3%), and bound every complex a little too weakly.", "charges_and_bond_orders": "Charges, Wiberg's bond orders (both in intrinsic atomic orbitals) and frontier levels are ωB97M-V's in SMD. Atoms are numbered by their lines in that point's own structure, and angles are in degrees.", "free_energies": "A free energy adds to each method's energy the zero-point and thermal terms of a rigid rotor and harmonic oscillator, with Grimme's free-rotor entropy for soft modes, at 1 mol/L. Each state is the lowest arrangement that was found for it, with no symmetry number or entropy of conformers, so values are for one bond. Changes of conformer and of hydrogen bonds, the moves of protons away from an intermediate's centre or within the reactants' and products' complexes, and a metal's uptake of water are all taken to be fast.", "barriers_and_rates": "The barrier is the largest rise in free energy along the path, from the separate reactants, their complex, or any intermediate that is reached before that rise's top. B3LYP-D4, with estimated thermal terms, judges which minima off the path are so reached. But where such a minimum seemed deep enough to raise the barrier, and its way in lay within about 30 kJ/mol of that top, ωB97M-V at 25 °C settles it for all methods. Every method's barrier is along the path that is lowest by ωB97M-V, which needn't be its own lowest. Rates are Eyring's, with no tunnelling or recrossing. The continuum is that of pure water at 25 °C at every temperature, which is a rough stand-in for a hot or concentrated bath, and its own entropy is counted in the energy. Bringing molecules together costs a gas's entropy here, so a barrier from the separate reactants probably grows too fast with temperature, by roughly 15 kJ/mol in 100 K, and these rates give no reliable activation energy."}, "known_errors": "These calculations missed their check against measurements, in every method. On 31 measured rates of molecules in water, ωB97M-V's barriers are 13 kJ/mol (17%) off on average, which is over a hundredfold in rate. It orders 49 of 53 clearly different pairs of molecules' rates rightly, but its differences are about as far off as the measured ones are large. Against 19 etch rates of Si, Ge and their compounds, each taken as one site's barrier, it's 27 kJ/mol (30%) off, and orders only 16 of 21 clear pairs rightly, so it doesn't predict selectivities. Its 22 activation energies are 30 kJ/mol (51%) too low on average. No molecule tested an oxidation, fluoride's attack on Si, or any bond of Si or Ge but Si–O, and nothing tested HfO₂, ZrO₂, a low-k film or any III–V compound but AlN. For metals, ωB97M-V's barriers are 15 kJ/mol (29%) too low on average for eight exchanges on dissolved Al and Ga. Against nine etch rates of metals' oxides they are 44 (54%) too low, and order only 8 of 14 clear pairs rightly. The products' complex is the lowest oxidised form that was found, which may lie further steps beyond the last saddle. In our own tests, three new searches in place of the one, with an earlier and less thorough way of following them up, moved 102 barriers by 4 kJ/mol (6%) on average, 13 of them by over 10, and by at most 26. Converging and vibrating the structures again in a triple-zeta basis on every atom moved 21 smaller cases' barriers by 1.2 kJ/mol (1.4%) on average, and by at most 4. The forces leave out the grid's response. Adding it, on a finer grid, moved 34 structures' free energies by 0.3 kJ/mol on average (0.4% of a typical barrier), and by at most 3.", "separate_reactants": {"about": "The zero of every level is the cluster alone at 1 mol/L, and the etchant together with its waters at 1 mol/L, each in the continuum. Its metal has taken up no more water there, so the other levels include any that it then binds.", "cluster": {"centre": "In2", "centre's_charge": 1.38, "centre's_neighbours": [{"atoms": "In2–P5", "group": "PH₂, which leaves", "length_ang": 2.504, "bond_order": 0.9, "charge": -0.27}, {"atoms": "In2–O1", "group": "OH", "length_ang": 2.073, "bond_order": 0.56, "charge": -1.01, "hydrogen_bonds_accepted": 0, "angle_from_the_leaving_atom": 126}, {"atoms": "In2–O3", "group": "OH", "length_ang": 2.071, "bond_order": 0.56, "charge": -1.01, "hydrogen_bonds_accepted": 0, "angle_from_the_leaving_atom": 129}, {"atoms": "In2–O4", "group": "OH₂", "length_ang": 2.327, "bond_order": 0.24, "charge": -0.73, "hydrogen_bonds_accepted": 0, "angle_from_the_leaving_atom": 102}], "highest_filled_eV": -9.118, "lowest_empty_eV": 0.24}, "etchant_with_its_waters": {"molecules": "Br₂ + 3 H₂O", "highest_filled_eV": -10.141}}, "mechanism": "oxidation in several steps", "lowest_path_found": [{"point": "the reactants' complex", "molecules": "InH₆PO₃ + Br₂ + 3 H₂O", "free_energy_at_25_C_kJ_per_mol": {"ωB97M-V": 9.1, "PBE0-D3(BJ)": -3.2, "r²SCAN-D4": -4.7, "LC-ωPBE-D3(BJ)": 6.4, "ωB97M-V in C-PCM": -4.2}, "energy_without_thermal_terms_by_ωB97M-V_kJ_per_mol": -64.7, "centre": "In2", "centre's_charge": 1.35, "centre's_neighbours": [{"atoms": "In2–P5", "group": "PH₂, which leaves", "length_ang": 2.502, "bond_order": 0.93, "charge": -0.25}, {"atoms": "In2–O1", "group": "OH", "length_ang": 2.082, "bond_order": 0.53, "charge": -0.94, "hydrogen_bonds_accepted": 1, "angle_from_the_leaving_atom": 126}, {"atoms": "In2–O3", "group": "OH₂", "length_ang": 2.282, "bond_order": 0.27, "charge": -0.74, "hydrogen_bonds_accepted": 0, "angle_from_the_leaving_atom": 107}, {"atoms": "In2–O4", "group": "OH", "length_ang": 2.082, "bond_order": 0.53, "charge": -0.94, "hydrogen_bonds_accepted": 1, "angle_from_the_leaving_atom": 126}]}, {"point": "held point 1", "what": "No lower saddle was found for this part, in which P5–Br6 forms and Br6–Br7 breaks. In its place this is the structure relaxed with P5–Br6 held apart, from which DFT falls to the bonded side when it's let go.", "force_left_on_that_bond_eV_per_ang": 0.09, "free_energy_at_25_C_kJ_per_mol": {"ωB97M-V": 10.2, "PBE0-D3(BJ)": 10.7, "r²SCAN-D4": 9.0, "LC-ωPBE-D3(BJ)": 7.3, "ωB97M-V in C-PCM": -6.5}, "energy_without_thermal_terms_by_ωB97M-V_kJ_per_mol": -62.1, "centre": "In2", "centre's_charge": 1.33, "centre's_neighbours": [{"atoms": "In2–P5", "group": "PH₂, which leaves", "length_ang": 2.511, "bond_order": 0.89, "charge": -0.29}, {"atoms": "In2–O1", "group": "OH", "length_ang": 2.098, "bond_order": 0.5, "charge": -0.95, "hydrogen_bonds_accepted": 1, "angle_from_the_leaving_atom": 132}, {"atoms": "In2–O3", "group": "OH", "length_ang": 2.098, "bond_order": 0.5, "charge": -0.95, "hydrogen_bonds_accepted": 1, "angle_from_the_leaving_atom": 129}, {"atoms": "In2–O4", "group": "OH₂", "length_ang": 2.425, "bond_order": 0.21, "charge": -0.75, "hydrogen_bonds_accepted": 0, "angle_from_the_leaving_atom": 93}, {"atoms": "In2–O9", "group": "OH₂", "length_ang": 2.418, "bond_order": 0.22, "charge": -0.75, "hydrogen_bonds_accepted": 0, "angle_from_the_leaving_atom": 95}], "other_changing_bonds": [{"atoms": "P5–Br6", "length_ang": 4.267, "bond_order": 0}]}, {"point": "intermediate 1", "what": "an intermediate with the bond whole, and no new group other than water on the metal, after the oxidant has split", "molecules": "InH₁₀PO₅Br⁺ + Br⁻ + H₂O", "free_energy_at_25_C_kJ_per_mol": {"ωB97M-V": -161.0, "PBE0-D3(BJ)": -153.8, "r²SCAN-D4": -167.2, "LC-ωPBE-D3(BJ)": -166.0, "ωB97M-V in C-PCM": -173.3}, "energy_without_thermal_terms_by_ωB97M-V_kJ_per_mol": -241.1, "centre": "In2", "centre's_charge": 1.54, "centre's_neighbours": [{"atoms": "In2–P5", "group": "PH₂(Br), which leaves", "length_ang": 2.912, "bond_order": 0.28, "charge": 0.35}, {"atoms": "In2–O1", "group": "OH", "length_ang": 2.087, "bond_order": 0.47, "charge": -0.92, "hydrogen_bonds_accepted": 1, "angle_from_the_leaving_atom": 59}, {"atoms": "In2–O3", "group": "OH₂", "length_ang": 2.266, "bond_order": 0.28, "charge": -0.74, "hydrogen_bonds_accepted": 0, "angle_from_the_leaving_atom": 93}, {"atoms": "In2–O4", "group": "OH₂", "length_ang": 2.256, "bond_order": 0.27, "charge": -0.71, "hydrogen_bonds_accepted": 0, "angle_from_the_leaving_atom": 155}, {"atoms": "In2–O8", "group": "OH₂", "length_ang": 2.284, "bond_order": 0.28, "charge": -0.73, "hydrogen_bonds_accepted": 0, "angle_from_the_leaving_atom": 88}, {"atoms": "In2–O10", "group": "OH", "length_ang": 2.042, "bond_order": 0.62, "charge": -0.98, "hydrogen_bonds_accepted": 0, "angle_from_the_leaving_atom": 104}]}, {"point": "held point 2", "what": "No lower saddle was found for this part, in which P5–Br6 forms. In its place this is the structure relaxed with P5–Br6 held apart, from which DFT falls to the bonded side when it's let go.", "force_left_on_that_bond_eV_per_ang": 0.12, "free_energy_at_25_C_kJ_per_mol": {"ωB97M-V": -167.9, "PBE0-D3(BJ)": -158.9, "r²SCAN-D4": -170.3, "LC-ωPBE-D3(BJ)": -177.0, "ωB97M-V in C-PCM": -180.3}, "energy_without_thermal_terms_by_ωB97M-V_kJ_per_mol": -248.4, "note": "By ωB97M-V, with the thermal terms, it lies under a neighbouring minimum, and so is no barrier from that side.", "centre": "In2", "centre's_charge": 1.49, "centre's_neighbours": [{"atoms": "In2–P5", "group": "PH₂(Br), which leaves", "length_ang": 2.909, "bond_order": 0.32, "charge": 0.34}, {"atoms": "In2–O1", "group": "OH", "length_ang": 2.052, "bond_order": 0.59, "charge": -0.99, "hydrogen_bonds_accepted": 0, "angle_from_the_leaving_atom": 91}, {"atoms": "In2–O3", "group": "OH", "length_ang": 2.073, "bond_order": 0.53, "charge": -0.95, "hydrogen_bonds_accepted": 1, "angle_from_the_leaving_atom": 86}, {"atoms": "In2–O4", "group": "OH₂", "length_ang": 2.281, "bond_order": 0.26, "charge": -0.71, "hydrogen_bonds_accepted": 0, "angle_from_the_leaving_atom": 176}, {"atoms": "In2–O8", "group": "OH₂", "length_ang": 2.281, "bond_order": 0.28, "charge": -0.74, "hydrogen_bonds_accepted": 0, "angle_from_the_leaving_atom": 89}, {"atoms": "In2–O10", "group": "OH₂", "length_ang": 2.299, "bond_order": 0.26, "charge": -0.73, "hydrogen_bonds_accepted": 0, "angle_from_the_leaving_atom": 89}], "other_changing_bonds": [{"atoms": "P5–Br6", "length_ang": 3.866, "bond_order": 0}]}, {"point": "intermediate 2", "what": "an intermediate with the bond whole, and no new group other than water on the metal, after the oxidant has split", "molecules": "InH₁₀PO₅Br₂ + H₂O", "free_energy_at_25_C_kJ_per_mol": {"ωB97M-V": -170.9, "PBE0-D3(BJ)": -170.3, "r²SCAN-D4": -184.4, "LC-ωPBE-D3(BJ)": -176.4, "ωB97M-V in C-PCM": -183.2}, "energy_without_thermal_terms_by_ωB97M-V_kJ_per_mol": -255.2, "centre": "In2", "centre's_charge": 1.47, "centre's_neighbours": [{"atoms": "In2–P5", "group": "PH₂(Br)(Br), which leaves", "length_ang": 2.867, "bond_order": 0.35, "charge": 0.33}, {"atoms": "In2–O1", "group": "OH", "length_ang": 2.076, "bond_order": 0.53, "charge": -0.94, "hydrogen_bonds_accepted": 1, "angle_from_the_leaving_atom": 89}, {"atoms": "In2–O3", "group": "OH", "length_ang": 2.053, "bond_order": 0.59, "charge": -0.99, "hydrogen_bonds_accepted": 0, "angle_from_the_leaving_atom": 93}, {"atoms": "In2–O4", "group": "OH₂", "length_ang": 2.287, "bond_order": 0.26, "charge": -0.71, "hydrogen_bonds_accepted": 0, "angle_from_the_leaving_atom": 176}, {"atoms": "In2–O8", "group": "OH₂", "length_ang": 2.31, "bond_order": 0.25, "charge": -0.72, "hydrogen_bonds_accepted": 0, "angle_from_the_leaving_atom": 90}, {"atoms": "In2–O10", "group": "OH₂", "length_ang": 2.29, "bond_order": 0.28, "charge": -0.74, "hydrogen_bonds_accepted": 0, "angle_from_the_leaving_atom": 89}]}, {"point": "saddle 1", "what": "Between the two ends of its descents, In2–P5 breaks and P5–Br7 goes from 2.88 to 2.97 Å.", "unstable_mode_per_cm": "52i", "that_mode_mostly_changes": ["In2–P5"], "free_energy_at_25_C_kJ_per_mol": {"ωB97M-V": -164.8, "PBE0-D3(BJ)": -157.5, "r²SCAN-D4": -168.2, "LC-ωPBE-D3(BJ)": -165.8, "ωB97M-V in C-PCM": -169.8}, "energy_without_thermal_terms_by_ωB97M-V_kJ_per_mol": -247.7, "centre": "In2", "centre's_charge": 1.58, "centre's_neighbours": [{"atoms": "In2–P5", "group": "PH₂(Br)(Br), which leaves", "length_ang": 3.479, "bond_order": 0.14, "charge": 0.28}, {"atoms": "In2–O1", "group": "OH", "length_ang": 2.062, "bond_order": 0.56, "charge": -0.94, "hydrogen_bonds_accepted": 1, "angle_from_the_leaving_atom": 167}, {"atoms": "In2–O3", "group": "OH", "length_ang": 2.044, "bond_order": 0.62, "charge": -0.97, "hydrogen_bonds_accepted": 0, "angle_from_the_leaving_atom": 73}, {"atoms": "In2–O4", "group": "OH₂", "length_ang": 2.288, "bond_order": 0.28, "charge": -0.72, "hydrogen_bonds_accepted": 0, "angle_from_the_leaving_atom": 78}, {"atoms": "In2–O8", "group": "OH₂", "length_ang": 2.261, "bond_order": 0.29, "charge": -0.74, "hydrogen_bonds_accepted": 0, "angle_from_the_leaving_atom": 86}, {"atoms": "In2–O10", "group": "OH₂", "length_ang": 2.249, "bond_order": 0.28, "charge": -0.72, "hydrogen_bonds_accepted": 0, "angle_from_the_leaving_atom": 69}], "other_changing_bonds": [{"atoms": "P5–Br7", "length_ang": 2.937, "bond_order": 0.21}]}, {"point": "the products' complex", "molecules": "InH₂OBr + H₃PO₂ + Br⁻ + H₃O⁺ + 2 H₂O", "free_energy_at_25_C_kJ_per_mol": {"ωB97M-V": -286.9, "PBE0-D3(BJ)": -308.6, "r²SCAN-D4": -296.3, "LC-ωPBE-D3(BJ)": -280.9, "ωB97M-V in C-PCM": -313.2}, "energy_without_thermal_terms_by_ωB97M-V_kJ_per_mol": -377.6, "centre": "In2", "centre's_charge": 0.53, "centre's_neighbours": [{"atoms": "In2–P5", "group": "PH₂(O)(O), which leaves", "length_ang": 4.051, "bond_order": 0, "charge": 1.65}, {"atoms": "In2–O1", "group": "OH₂", "length_ang": 2.615, "bond_order": 0.2, "charge": -0.77, "hydrogen_bonds_accepted": 0}, {"atoms": "In2–Br7", "group": "Br", "length_ang": 3.023, "bond_order": 0.47, "charge": -0.67, "hydrogen_bonds_accepted": 1}]}], "barrier": {"at_25_C_kJ_per_mol": {"ωB97M-V": 10.2, "PBE0-D3(BJ)": 13.9, "r²SCAN-D4": 16.2, "LC-ωPBE-D3(BJ)": 10.6, "ωB97M-V in C-PCM": 13.4}, "range_over_the_methods_kJ_per_mol": 6.0, "that_range_as_percent_of_ωB97M-V's_barrier": 59, "by_ωB97M-V_it_runs": "from the separate reactants to held point 1", "its_parts_by_ωB97M-V_kJ_per_mol": {"energy_in_a_vacuum": -163.1, "the_continuum": 100.9, "zero_point_energy": 9.9, "thermal_enthalpy": -5.1, "minus_T_times_entropy": 67.5}, "the_same_rise_by_the_structures'_B3LYP-D4_kJ_per_mol": 14.4}, "rates": [{"celsius": 25, "barrier_by_ωB97M-V_kJ_per_mol": 10.2, "log10_of_the_rate_per_second_with_1_mol_per_L_of_etchant": {"ωB97M-V": 11.0, "PBE0-D3(BJ)": 10.4, "r²SCAN-D4": 10.0, "LC-ωPBE-D3(BJ)": 10.9, "ωB97M-V in C-PCM": 10.4}}, {"celsius": 80, "barrier_by_ωB97M-V_kJ_per_mol": 22.7, "log10_of_the_rate_per_second_with_1_mol_per_L_of_etchant": {"ωB97M-V": 9.5, "PBE0-D3(BJ)": 9.4, "r²SCAN-D4": 9.7, "LC-ωPBE-D3(BJ)": 9.9, "ωB97M-V in C-PCM": 10.8}}], "another_path": {"mechanism": "oxidation in several steps", "points": ["the reactants' complex", "held point 1", "intermediate 1", "held point 2", "intermediate 2", {"point": "saddle 2", "what": "Between the two ends of its descents, In2–Br7 forms and P5–Br7 breaks.", "unstable_mode_per_cm": "35i", "that_mode_mostly_changes": ["In2–Br7"], "free_energy_at_25_C_kJ_per_mol": {"ωB97M-V": -157.8, "PBE0-D3(BJ)": -162.2, "r²SCAN-D4": -168.7, "LC-ωPBE-D3(BJ)": -171.9, "ωB97M-V in C-PCM": -168.7}, "energy_without_thermal_terms_by_ωB97M-V_kJ_per_mol": -242.2, "centre": "In2", "centre's_charge": 1.42, "centre's_neighbours": [{"atoms": "In2–P5", "group": "PH₂(Br)(Br), which leaves", "length_ang": 2.641, "bond_order": 0.49, "charge": 0.36}, {"atoms": "In2–O1", "group": "OH", "length_ang": 2.059, "bond_order": 0.59, "charge": -1.0, "hydrogen_bonds_accepted": 0, "angle_from_the_leaving_atom": 108}, {"atoms": "In2–O3", "group": "OH", "length_ang": 2.069, "bond_order": 0.55, "charge": -0.94, "hydrogen_bonds_accepted": 1, "angle_from_the_leaving_atom": 136}, {"atoms": "In2–O4", "group": "OH₂", "length_ang": 2.293, "bond_order": 0.27, "charge": -0.74, "hydrogen_bonds_accepted": 0, "angle_from_the_leaving_atom": 87}, {"atoms": "In2–Br7", "group": "Br(P)", "length_ang": 3.317, "bond_order": 0.19, "charge": -0.64, "hydrogen_bonds_accepted": 1, "angle_from_the_leaving_atom": 57}, {"atoms": "In2–O10", "group": "OH₂", "length_ang": 2.297, "bond_order": 0.27, "charge": -0.74, "hydrogen_bonds_accepted": 0, "angle_from_the_leaving_atom": 86}], "other_changing_bonds": [{"atoms": "P5–Br7", "length_ang": 2.922, "bond_order": 0.2}]}, {"point": "intermediate 3", "what": "an intermediate with the bond whole, and a new group other than water on the metal, after the oxidant has split", "molecules": "InH₈PO₄Br₂ + 2 H₂O", "free_energy_at_25_C_kJ_per_mol": {"ωB97M-V": -188.8, "PBE0-D3(BJ)": -185.6, "r²SCAN-D4": -196.2, "LC-ωPBE-D3(BJ)": -198.9, "ωB97M-V in C-PCM": -208.5}, "energy_without_thermal_terms_by_ωB97M-V_kJ_per_mol": -273.4, "centre": "In2", "centre's_charge": 1.34, "centre's_neighbours": [{"atoms": "In2–P5", "group": "PH₂(Br), which leaves", "length_ang": 2.853, "bond_order": 0.33, "charge": 0.33}, {"atoms": "In2–O1", "group": "OH₂", "length_ang": 2.269, "bond_order": 0.28, "charge": -0.74, "hydrogen_bonds_accepted": 0, "angle_from_the_leaving_atom": 177}, {"atoms": "In2–O3", "group": "OH", "length_ang": 2.094, "bond_order": 0.51, "charge": -0.94, "hydrogen_bonds_accepted": 1, "angle_from_the_leaving_atom": 91}, {"atoms": "In2–O4", "group": "OH", "length_ang": 2.098, "bond_order": 0.5, "charge": -0.94, "hydrogen_bonds_accepted": 1, "angle_from_the_leaving_atom": 90}, {"atoms": "In2–Br7", "group": "Br", "length_ang": 2.682, "bond_order": 0.6, "charge": -0.54, "hydrogen_bonds_accepted": 0, "angle_from_the_leaving_atom": 76}, {"atoms": "In2–O8", "group": "OH₂", "length_ang": 2.298, "bond_order": 0.26, "charge": -0.74, "hydrogen_bonds_accepted": 0, "angle_from_the_leaving_atom": 92}]}, {"point": "held point 3", "what": "No clearly lower saddle was found for this part, in which In2–P5 breaks. So B3LYP-D4 held that bond at a series of lengths, and relaxed each structure from its neighbour, starting from an arrangement that the learned potential had searched for. All of that scan lies under a minimum with the bond whole, in another arrangement, so this is that minimum, with the bond held. Any barrier between the two arrangements isn't counted.", "scan's_lengths_ang": [2.86, 2.9], "scan's_B3LYP-D4_energies_above_a_minimum_with_the_bond_whole_kJ_per_mol": [-3.0, -3.6], "free_energy_at_25_C_kJ_per_mol": {"ωB97M-V": -188.4, "PBE0-D3(BJ)": -185.2, "r²SCAN-D4": -195.8, "LC-ωPBE-D3(BJ)": -198.5, "ωB97M-V in C-PCM": -208.1}, "energy_without_thermal_terms_by_ωB97M-V_kJ_per_mol": -273.4, "centre": "In2", "centre's_charge": 1.34, "centre's_neighbours": [{"atoms": "In2–P5", "group": "PH₂(Br), which leaves", "length_ang": 2.853, "bond_order": 0.33, "charge": 0.33}, {"atoms": "In2–O1", "group": "OH₂", "length_ang": 2.269, "bond_order": 0.28, "charge": -0.74, "hydrogen_bonds_accepted": 0, "angle_from_the_leaving_atom": 177}, {"atoms": "In2–O3", "group": "OH", "length_ang": 2.094, "bond_order": 0.51, "charge": -0.94, "hydrogen_bonds_accepted": 1, "angle_from_the_leaving_atom": 91}, {"atoms": "In2–O4", "group": "OH", "length_ang": 2.098, "bond_order": 0.5, "charge": -0.94, "hydrogen_bonds_accepted": 1, "angle_from_the_leaving_atom": 90}, {"atoms": "In2–Br7", "group": "Br", "length_ang": 2.682, "bond_order": 0.6, "charge": -0.54, "hydrogen_bonds_accepted": 0, "angle_from_the_leaving_atom": 76}, {"atoms": "In2–O8", "group": "OH₂", "length_ang": 2.298, "bond_order": 0.26, "charge": -0.74, "hydrogen_bonds_accepted": 0, "angle_from_the_leaving_atom": 92}]}, "the products' complex"], "barrier_at_25_C_kJ_per_mol": {"ωB97M-V": 13.1, "PBE0-D3(BJ)": 13.9, "r²SCAN-D4": 15.8, "LC-ωPBE-D3(BJ)": 7.3, "ωB97M-V in C-PCM": 14.5}}, "ways_into_side_wells": [{"from": "intermediate 3", "to": "an intermediate with the bond whole, and a new group other than water on the metal, after the oxidant has split", "point": "held point 4", "what": "No lower saddle was found for this part, in which P5–O9 forms. In its place this is the structure relaxed with P5–O9 held apart, from which DFT falls to the bonded side when it's let go.", "force_left_on_that_bond_eV_per_ang": 0.07, "free_energy_at_25_C_kJ_per_mol": {"ωB97M-V": -182.8, "PBE0-D3(BJ)": -181.5, "r²SCAN-D4": -182.6, "LC-ωPBE-D3(BJ)": -195.5, "ωB97M-V in C-PCM": -193.4}, "energy_without_thermal_terms_by_ωB97M-V_kJ_per_mol": -254.8, "centre": "In2", "centre's_charge": 1.33, "centre's_neighbours": [{"atoms": "In2–P5", "group": "PH₂(Br), which leaves", "length_ang": 2.966, "bond_order": 0.3, "charge": 0.34}, {"atoms": "In2–O1", "group": "OH", "length_ang": 2.07, "bond_order": 0.54, "charge": -0.94, "hydrogen_bonds_accepted": 1, "angle_from_the_leaving_atom": 89}, {"atoms": "In2–O3", "group": "OH₂", "length_ang": 2.247, "bond_order": 0.3, "charge": -0.76, "hydrogen_bonds_accepted": 0, "angle_from_the_leaving_atom": 176}, {"atoms": "In2–O4", "group": "OH", "length_ang": 2.063, "bond_order": 0.55, "charge": -0.93, "hydrogen_bonds_accepted": 1, "angle_from_the_leaving_atom": 82}, {"atoms": "In2–Br6", "group": "Br", "length_ang": 2.563, "bond_order": 0.76, "charge": -0.47, "hydrogen_bonds_accepted": 0, "angle_from_the_leaving_atom": 87}], "other_changing_bonds": [{"atoms": "P5–O9", "length_ang": 3.328, "bond_order": 0}], "other_imaginary_modes_counted_as_real_per_cm": ["16i"]}], "net_reaction": {"about": "That bond's reaction with the neutral reagent, between separate molecules in the continuum with no explicit water, each at 1 mol/L but for water, which is pure. The path's own products may differ from these, as by taking up water. Against eight measured equilibria, ωB97M-V's net reactions are 28 kJ/mol (109%) too favourable for the four in which HF replaces a borate's OH, and 6 (47%) off on average for the rest.", "smiles": "BrBr + [OH][In]([OH])(<-[OH2])[PH2] >> PBr + [OH][In]([OH])(<-[OH2])[Br]", "free_energy_at_25_C_kJ_per_mol": {"ωB97M-V": -196.0, "PBE0-D3(BJ)": -189.8, "r²SCAN-D4": -193.4, "LC-ωPBE-D3(BJ)": -198.9, "CCSD(T)": -193.0, "ωB97M-V in C-PCM": -193.5}, "energy_without_thermal_terms_by_ωB97M-V_kJ_per_mol": -196.2}, "other_saddles_or_held_points": {"about": "These are the structures' own B3LYP-D4 energies, with no thermal terms, above the reactants' complex. None is on the paths above.", "list": [{"between": ["an intermediate with the bond whole, and a new group other than water on the metal, after the oxidant has split", "an intermediate with the bond whole, and a new group other than water on the metal, after the oxidant has split"], "is_a_saddle": false, "energy_kJ_per_mol": -279.0, "changing_bonds_ang": ["In–Br 4.22"]}, {"between": ["an intermediate with the bond whole, and a new group other than water on the metal, after the oxidant has split", "an intermediate with the bond whole, and a new group other than water on the metal, after the oxidant has split"], "is_a_saddle": true, "energy_kJ_per_mol": -270.7, "changing_bonds_ang": ["O–H 1.23", "O–H 1.31", "O–H 1.19", "O–H 1.13"]}, {"between": ["the products' complex", "an intermediate with the bond whole, and a new group other than water on the metal, after the oxidant has split"], "is_a_saddle": true, "energy_kJ_per_mol": -257.2, "changing_bonds_ang": ["In–P 3.72"]}, {"between": ["an intermediate with the bond whole, and a new group other than water on the metal, after the oxidant has split", "an intermediate with the bond whole, and a new group other than water on the metal, after the oxidant has split"], "is_a_saddle": true, "energy_kJ_per_mol": -256.0, "changing_bonds_ang": ["O–H 1.43", "O–H 1.21", "O–H 1.06", "O–H 1.20"]}, {"between": ["the products' complex", "an intermediate with the bond whole, and a new group other than water on the metal, after the oxidant has split"], "is_a_saddle": true, "energy_kJ_per_mol": -246.7, "changing_bonds_ang": ["O–H 1.54", "In–P 3.43", "O–H 1.02"]}, {"between": ["an intermediate with the bond whole, and a new group other than water on the metal, after the oxidant has split", "an intermediate with the bond whole, and a new group other than water on the metal, after the oxidant has split"], "is_a_saddle": true, "energy_kJ_per_mol": -238.5, "changing_bonds_ang": ["In–Br 4.27"]}, {"between": ["an intermediate with the bond whole, and no new group other than water on the metal, after the oxidant has split", "an intermediate with the bond whole, and a new group other than water on the metal, after the oxidant has split"], "is_a_saddle": true, "energy_kJ_per_mol": -238.0, "changing_bonds_ang": ["In–Br 3.56"]}, {"between": ["an intermediate with the bond whole, and no new group other than water on the metal, after the oxidant has split", "an intermediate with the bond whole, and no new group other than water on the metal, after the oxidant has split"], "is_a_saddle": true, "energy_kJ_per_mol": -224.5, "changing_bonds_ang": ["O–H 1.33", "O–H 1.13"]}, {"between": ["an intermediate with the bond whole, and a new group other than water on the metal, after the oxidant has split", "an intermediate with the bond whole, and a new group other than water on the metal, after the oxidant has split"], "is_a_saddle": true, "energy_kJ_per_mol": -177.1, "changing_bonds_ang": ["O–H 1.35", "P–Br 2.53", "P–O 1.97", "O–H 1.10"]}, {"between": ["an intermediate with the bond whole, and a new group other than water on the metal, after the oxidant has split", "an intermediate with the bond whole, and a new group other than water on the metal, after the oxidant has split"], "is_a_saddle": true, "energy_kJ_per_mol": -176.4, "changing_bonds_ang": ["O–H 1.36", "P–Br 2.53", "P–O 1.97", "O–H 1.10"]}, {"between": ["an intermediate with the bond whole, and no new group other than water on the metal, after the oxidant has split", "an intermediate with the bond whole, and no new group other than water on the metal, after the oxidant has split"], "is_a_saddle": true, "energy_kJ_per_mol": -132.1, "changing_bonds_ang": ["O–H 1.31", "P–Br 2.50", "P–O 1.98", "O–H 1.12"]}]}, "starts_in_the_search": 22373, "doubts": ["Some of these results are doubtful; see the notes after them."], "series": ["In(OH)₂(H₂O) bound to an element of group V, in which what changes is the group that leaves", "M(OH)₂(H₂O)–PH₂, in which what changes is the element M", "In(OH)₂(H₂O)–PH₂ with each etchant"], "structures_ang": {"the separate cluster": ["O -0.096 2.036 -0.997", "In -0.152 0.070 -0.342", "O -2.199 -0.235 -0.430", "O -0.206 0.541 1.936", "P 1.709 -1.598 -0.503", "H 0.818 2.290 -1.194", "H -2.398 -1.174 -0.298", "H -0.864 1.218 2.169", "H 0.638 0.872 2.288", "H 0.824 -2.685 -0.745", "H 1.926 -1.335 -1.884"], "the reactants' complex": ["O 1.975 0.545 0.111", "In 0.540 0.807 -1.375", "O -0.770 -0.903 -0.622", "O -0.511 2.396 -0.535", "P 0.895 0.429 -3.822", "Br 1.790 -5.182 -0.467", "Br 0.557 -3.157 -0.549", "O 1.259 -0.351 2.504", "O -1.369 -0.537 1.829", "O -2.085 2.071 1.563", "H 2.715 0.022 -0.230", "H -1.570 -1.038 -1.158", "H -1.077 -0.772 0.358", "H -0.972 2.897 -1.226", "H -0.487 0.172 -4.043", "H 1.219 -0.941 -3.620", "H 1.683 -1.213 2.632", "H 1.563 -0.040 1.598", "H -0.442 -0.509 2.181", "H -1.669 0.409 1.838", "H -1.758 2.660 2.259", "H -1.487 2.235 0.773"], "held point 1": ["O -0.017 2.028 0.739", "In 0.477 0.020 0.382", "O -1.387 -0.618 -0.340", "O 1.017 0.706 -1.880", "P 2.611 -1.275 0.656", "Br 0.661 -3.404 -2.485", "Br -0.820 -3.824 -4.245", "O -1.233 1.990 3.073", "O -0.372 -0.519 2.581", "O -1.386 0.013 -2.889", "H -0.801 2.130 2.174", "H -1.520 -1.561 -0.164", "H 1.719 0.160 -2.267", "H 0.201 0.514 -2.416", "H 3.431 -0.187 0.246", "H 2.734 -0.990 2.044", "H 0.775 2.585 0.706", "H -2.181 2.136 2.931", "H -0.764 0.331 2.919", "H 0.357 -0.726 3.188", "H -1.992 0.757 -3.023", "H -1.507 -0.266 -1.929"], "intermediate 1": ["O 0.710 1.005 0.013", "In -0.239 -0.843 0.210", "O 0.573 -1.415 -1.826", "O 1.531 -1.928 1.093", "P -1.642 1.482 -0.840", "Br -3.760 1.976 -1.655", "Br 0.890 2.207 3.169", "O -0.981 -0.242 2.285", "O 2.062 0.748 -2.259", "O -1.585 -2.369 0.037", "H 0.850 1.443 0.880", "H 1.134 -0.662 -2.176", "H 2.046 -1.382 1.714", "H 1.298 -2.734 1.585", "H -0.931 2.104 -1.887", "H -1.583 2.543 0.087", "H -0.435 0.498 2.674", "H -0.960 -0.963 2.937", "H 1.659 1.027 -1.392", "H 1.727 1.379 -2.914", "H -0.123 -1.573 -2.484", "H -2.240 -2.300 0.749"], "held point 2": ["O 0.162 2.281 -1.272", "In -0.389 0.769 0.002", "O -0.803 -0.783 1.312", "O -1.594 2.188 1.319", "P 1.092 -1.188 -1.559", "Br -2.290 -2.949 -0.925", "Br 3.196 -0.531 -2.088", "O 1.497 1.173 1.219", "O 1.646 -1.288 2.230", "O -2.269 0.251 -1.215", "H -0.381 2.241 -2.073", "H -1.249 -1.504 0.825", "H -1.651 1.913 2.250", "H -1.255 3.099 1.333", "H 0.672 -1.609 -2.840", "H 1.395 -2.455 -1.016", "H 1.774 0.302 1.623", "H 2.249 1.492 0.694", "H 2.104 -1.918 1.653", "H 0.697 -1.277 1.908", "H -2.396 -0.737 -1.236", "H -2.207 0.530 -2.144"], "intermediate 2": ["O 0.266 1.556 -0.787", "In 0.042 0.171 0.743", "O -0.069 -1.112 2.342", "O -0.902 1.865 1.956", "P 1.213 -1.825 -0.948", "Br -0.492 -3.550 -0.780", "Br 3.309 -0.092 -1.395", "O 2.134 0.745 1.535", "O -1.832 0.955 -2.301", "O -2.016 -0.437 -0.056", "H 1.120 1.407 -1.227", "H -0.883 -1.635 2.281", "H -1.283 2.577 1.415", "H -1.611 1.582 2.558", "H 1.192 -1.873 -2.351", "H 2.239 -2.737 -0.655", "H 2.425 0.168 2.262", "H 2.782 0.600 0.808", "H -2.425 1.718 -2.382", "H -1.006 1.299 -1.849", "H -2.082 -1.394 -0.223", "H -2.121 0.012 -0.947"], "saddle 1": ["O -1.543 -2.185 0.149", "In -0.599 -0.423 -0.356", "O -1.475 0.875 -1.669", "O 0.750 -1.223 -2.022", "P 1.596 2.237 -0.817", "Br 0.099 4.086 -0.557", "Br 3.651 0.182 -1.243", "O -1.280 0.674 1.500", "O -2.420 -1.470 2.586", "O 1.270 -0.694 0.865", "H -0.940 -2.936 0.035", "H -1.566 1.748 -1.255", "H 0.425 -0.962 -2.901", "H 1.672 -0.870 -1.966", "H 2.669 2.916 -0.197", "H 1.943 2.600 -2.137", "H -1.755 -0.007 2.063", "H -1.930 1.367 1.299", "H -2.112 -1.924 1.753", "H -1.914 -1.876 3.307", "H 2.107 -0.507 0.373", "H 1.353 -1.609 1.189"], "the products' complex": ["O -0.937 1.715 -0.735", "In -0.052 -0.305 -2.141", "O -1.438 -1.460 0.144", "O -3.354 0.391 -0.265", "P 3.471 -0.294 -0.141", "Br 0.906 2.176 2.048", "Br -2.783 -0.238 -3.433", "O 2.767 1.109 -0.328", "O 2.595 -1.409 0.353", "O 0.480 -0.997 1.710", "H -0.408 1.862 0.077", "H -2.217 -0.847 0.136", "H 1.330 -1.209 1.168", "H -4.227 0.530 0.134", "H 4.564 -0.085 0.713", "H 3.981 -0.521 -1.422", "H 2.262 1.477 0.457", "H -1.792 -2.362 0.178", "H -3.503 0.231 -1.224", "H 0.518 -0.015 1.896", "H -1.819 1.428 -0.417", "H -0.343 -1.177 1.094"], "saddle 2": ["O -1.436 2.456 0.007", "In -0.564 0.592 -0.038", "O -1.718 -0.934 -0.825", "O 0.461 0.946 -2.059", "P 1.829 0.767 1.067", "Br 2.424 2.972 1.440", "Br 1.286 -2.074 0.649", "O -3.162 -1.605 1.323", "O 2.006 -1.177 -2.493", "O -1.352 0.192 2.082", "H -1.136 2.974 -0.754", "H -1.136 -1.678 -1.049", "H 0.999 1.755 -2.062", "H 1.085 0.198 -2.293", "H 2.963 0.389 0.338", "H 2.065 0.278 2.358", "H -2.968 -2.513 1.603", "H -2.691 -1.487 0.449", "H 1.938 -1.587 -1.604", "H 2.948 -0.969 -2.601", "H -1.752 0.985 2.474", "H -2.089 -0.480 1.989"], "intermediate 3": ["O -2.531 -0.357 0.016", "In -0.378 0.001 -0.607", "O -0.614 2.047 -0.228", "O -0.012 -2.064 -0.540", "P 2.277 0.439 -1.554", "Br 4.098 0.533 -0.200", "Br -0.670 0.142 -3.269", "O 0.327 -0.089 1.578", "O -2.256 -2.938 0.565", "O 1.053 2.479 1.772", "H -2.824 0.221 0.740", "H -0.549 2.551 -1.054", "H 0.091 -2.408 -1.441", "H -1.351 -2.753 0.172", "H 2.503 1.613 -2.305", "H 2.759 -0.496 -2.495", "H 1.035 -0.738 1.720", "H 0.696 0.801 1.835", "H -2.602 -1.299 0.347", "H -2.095 -3.175 1.490", "H 0.618 2.995 2.468", "H 0.426 2.496 0.989"], "held point 3": ["O -2.531 -0.357 0.016", "In -0.378 0.001 -0.607", "O -0.614 2.047 -0.228", "O -0.012 -2.064 -0.540", "P 2.277 0.439 -1.554", "Br 4.098 0.533 -0.200", "Br -0.670 0.142 -3.269", "O 0.327 -0.089 1.578", "O -2.256 -2.938 0.565", "O 1.053 2.479 1.772", "H -2.824 0.221 0.740", "H -0.549 2.551 -1.054", "H 0.091 -2.408 -1.441", "H -1.351 -2.753 0.172", "H 2.503 1.613 -2.305", "H 2.759 -0.496 -2.495", "H 1.035 -0.738 1.720", "H 0.696 0.801 1.835", "H -2.602 -1.299 0.347", "H -2.095 -3.175 1.490", "H 0.618 2.995 2.468", "H 0.426 2.496 0.989"], "held point 4": ["O 1.585 0.794 -1.437", "In 0.208 0.648 0.102", "O 1.648 -0.471 1.413", "O -1.190 -0.870 0.108", "P -1.794 1.941 -1.663", "Br -0.077 2.672 1.648", "Br -0.891 3.519 -3.016", "O 3.648 -0.557 -0.397", "O -3.717 0.007 0.244", "O 0.681 -2.864 2.203", "H 1.712 1.719 -1.699", "H 2.481 -0.621 0.889", "H 4.399 0.019 -0.192", "H -0.932 -1.537 0.765", "H -2.556 1.249 -2.631", "H -2.837 2.719 -1.115", "H 1.301 -1.364 1.682", "H 2.999 0.016 -0.894", "H -2.793 -0.365 0.215", "H -4.175 -0.411 -0.499", "H -0.089 -2.793 2.790", "H 0.389 -3.448 1.485"]}, "notes_on_the_results": {"doubts": ["The highest point of the climb is held point 1, and no saddle, so the barrier is only a rough one."]}, "run_times": ["search by a learned potential (OrbMol-v2) plus a model of solvation, 9 runs (11 to 22 atoms): 74 to 2,117 s each on 16 vCPUs (AMD EPYC, Intel Xeon).", "convergence of saddles, with the descents to their ends, by B3LYP-D4 in C-PCM water, in PySCF, 42 runs (22 atoms): 55 to 2,301 s each on 8 vCPUs (AMD EPYC, Intel Xeon).", "relaxation of the lowest candidates by B3LYP-D4 in C-PCM water, in PySCF, 22 runs (22 atoms): 72 to 1,057 s each on 8 vCPUs (AMD EPYC, Intel Xeon).", "vibrations by B3LYP-D4 in C-PCM water, in PySCF, 30 runs (22 atoms): 723 to 1,333 s each on 16 vCPUs (AMD EPYC, Intel Xeon).", "def2-TZVPD single points in PySCF, in four functionals in SMD water, and in ωB97M-V also in C-PCM and a vacuum, 44 runs (2 to 22 atoms): 29 to 1,365 s each on 4 vCPUs (AMD EPYC, Intel Xeon).", "relaxed scan of a bond by B3LYP-D4 in C-PCM water, in PySCF (22 atoms): 317 s on 8 vCPUs (Intel Xeon).", "relaxation of the lowest candidates by B3LYP-D4 in C-PCM water, in PySCF, 5 runs (2 to 11 atoms): 15 to 268 s each on 4 vCPUs (AMD EPYC).", "vibrations by B3LYP-D4 in C-PCM water, in PySCF, 5 runs (2 to 11 atoms): 10 to 253 s each on 4 vCPUs (AMD EPYC).", "search by a learned potential (OrbMol-v2) plus a model of solvation, 3 runs (2 to 9 atoms): 14 to 212 s each on 4 vCPUs (AMD EPYC)."]}